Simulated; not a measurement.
{"formula": "Cu2CdSnSe2S2", "space_group": "Fmm2", "property": "point defect", "of": {"defect": "Al on Sn's site"}, "method": {"name": "HSE06 supercell at one k-point, with the atoms held where r²SCAN left them after a search in PBEsol, and corrected for its size", "program": "VASP 6.6.1, with our DFT code for the band gap and the permittivities, and pydefect 0.10.1 for the correction"}, "notes": ["Charges from +1 to −1 were calculated, in a supercell of 48 atoms whose images lie 10.6 Å apart. There, at one mean-value k-point, away from Γ, VASP relaxed eight defect structures with PBEsol, and then, with r²SCAN, the best at each charge that the defect held. A relaxation stops, often at its first step in the second functional, once it is predicted to gain under 4 meV more in the first or 8 meV in the second, and that gain is counted. One that runs out of steps may have up to 50 meV left. The size correction (after Kumagai and Oba) uses a static permittivity of 12.5 to 12.8 by axis, from our DFT code's perturbation theory with r²SCAN. That functional gives this crystal a direct gap of only 0.19 eV, so the permittivity is a rough one, from a coarse k-mesh that avoids the points of high symmetry.", "Only the nearest neighbours are listed, so longer bonds may be left out.", "A shallow level's depth isn't the hybrid's own, since the model takes its mass and permittivity from the study in r²SCAN.", "The remaining notes are on the crystal's structure and ground state.", "r²SCAN puts Cu's and Ag's filled d levels too high, so such a compound's gap is typically 0.6 to 1.1 eV too narrow, and can close."], "caution": "Some of these results are doubtful; see the notes after them.", "values": {"host_band_gap_eV": 0.86, "stable_charges": [0, -1], "transition_levels": [{"charges": "0/-1", "above_valence_band_eV": 0.05, "below_conduction_band_eV": 0.81, "kind": "shallow acceptor"}]}, "structure": {"cell": {"a": 8.08, "b": 8.071, "c": 11.194}, "sites": [["Cu", "8b", 0.25, 0.25, 0], ["Cd", "4a", 0, 0, 0.2282], ["Sn", "4a", 0, 0, 0.7345], ["Se", "8d", 0.2464, 0, 0.8776], ["S", "8c", 0, 0.2393, 0.5976]], "relaxed_in": "r²SCAN", "starting_structure": "a calculated one from the Open Quantum Materials Database"}, "ground_state": {"method": "r²SCAN", "program": "our DFT code", "energy_above_hull_meV_per_atom": 20, "magnetic_order": "none"}, "notes_on_the_results": {"notes": ["VASP then ran HSE06 on two of the defect's structures and on the perfect cell, with the atoms held. Those are the states that were stable in r²SCAN or might become so, and the hybrid hasn't tested any other charge. The valence-band top is the perfect cell's highest level, moved by r²SCAN's step from its k-point to the true top, and the gap of 0.9 eV is HSE06's by our DFT code. These values leave out spin–orbit coupling, which narrows the ground state's gap by 0.02 eV.", "As the Fermi level rises through the gap, the defect's charge goes from 0 to −1. (0/−1) is shallow: no deeper state of its hole was found, and a hydrogen-like model with a calculated band mass of 0.58 free-electron masses binds it by roughly 0.049 eV. No positive state was found to be stable in the gap.", "Counting from the valence-band top, the study from r²SCAN's energies, in the same gap, has (0/−1) shallow, about 0.049 eV from the valence-band top by a hydrogen-like model.", "At a charge of −1, it has 2 S at 2.28 Å and 2 Se at 2.39 Å, where Sn had 2 S at 2.47 Å and 2 Se at 2.56 Å.", "In HSE06 some of the charge is in a band at a charge of 0, so that state is left out.", "These further numbers aren't settled. A state at a charge of 0 isn't counted, since some of the charge is in a band. If it is counted, then by HSE06's own states, at 0 and −1, (0/−1) lies 0.17 eV above the valence-band top. The energy of so spread a hole depends on the cell. At its one k-point, the perfect crystal's highest filled level lies 0.12 eV below the valence-band top, and the hole gains up to 0.12 eV by exchange with itself."], "on_the_method": {"known_error": "Only two deep acceptors' levels were checked, which were 0.06 and 0.13 eV deeper than measured."}}, "run_times": {"this_property": ["Our DFT code, r²SCAN single point (8 atoms, 4×4×4 k-mesh): 8 s on 4 vCPUs (AMD EPYC).", "Our DFT code, HSE06 single point with band energies, 2 runs (8 atoms, 75 k-points): 71 s (bands at 2 k-points) and 96 s (bands at 4 k-points) on 16 vCPUs (AMD EPYC).", "Our DFT code, HSE06 single point (8 atoms, 75 k-points): 55 s on 16 vCPUs (AMD EPYC).", "Our DFT code, r²SCAN single point with band energies (8 atoms, 5×5×5 k-mesh, bands at 4 k-points): 13 s on 4 vCPUs (AMD EPYC).", "Our DFT code, r²SCAN DFPT permittivity and Born charges with their ground state (8 atoms, 4×4×4 k-mesh): 3.3 min on 16 vCPUs (AMD EPYC).", "Our DFT code, r²SCAN DFPT Γ-point phonons with their ground state (8 atoms, 4×4×4 k-mesh): 11 min on 16 vCPUs (AMD EPYC).", "pydefect, finite-size charge corrections, 8 runs: 3 s each on 4 vCPUs, summing to 24 s.", "Its runs, timed or not, include those on the perfect crystal, and the semilocal search for the defect's structures."]}}